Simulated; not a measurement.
{"formula": "PbVO3Cl", "space_group": "Pnma", "property": "relaxed structure and ground state", "method": {"name": "SCAN", "program": "VASP 6.6.1", "in_general": "The crystal is relaxed with density functional theory in VASP, a plane-wave PAW code, using SCAN, a meta-GGA functional, with spin. DFT starts from a learned potential's guess (PET-MAD or PET-OMat) where that lies near the starting structure, and from the starting structure too where the guess goes far. A few collinear magnetic orders are tried wherever a moment survives, and the relaxation keeps the starting symmetry unless such an order lowers it. All this is at 0 K, for perfectly ordered crystals, without zero-point energy, spin–orbit coupling, a Hubbard U or long-range dispersion forces. VASP gives the energies, forces and stresses, and our own optimiser moves the atoms and the cell, with the stress corrected for the finite cutoff.", "caveats": ["Spin–orbit coupling, which is left out, may narrow this gap. In our tests on 186 insulators with lead, pooled over methods from PBE and r²SCAN to hybrids and G₀W₀, it took 0.3 eV off the gap in the median, and up to 1.4."]}, "values": {"volume_Å3_per_atom": 15.9, "density_g_per_cm3": 5.94, "formation_energy_eV_per_atom": -2.072, "band_gap_eV": 2.45, "least_direct_gap_eV": 2.56, "magnetic_order": "none"}, "structure": {"cell": {"a": 10.138, "b": 5.261, "c": 7.156}, "sites": [["Pb", "4c", 0.1691, 0.25, 0.1082], ["V", "4c", 0.0273, 0.25, 0.569], ["O", "4c", 0.1379, 0.25, 0.7299], ["O", "8d", 0.0873, 0.0073, 0.3873], ["Cl", "4c", 0.3943, 0.25, 0.447]], "relaxed_in": "SCAN", "starting_structure": "a measured one from the Crystallography Open Database", "before_relaxation": {"space_group": "Pnma", "cell": {"a": 10.022, "b": 5.287, "c": 7.171}, "sites": [["Pb", "4c", 0.1701, 0.25, 0.1154], ["V", "4c", 0.0274, 0.25, 0.5681], ["O", "4c", 0.1401, 0.25, 0.7284], ["O", "8d", 0.0892, 0.0084, 0.3867], ["Cl", "4c", 0.3951, 0.25, 0.447]]}}, "measured": ["Measured at 153 K: a = 10.022 Å, b = 5.287 Å and c = 7.171 Å (Sahin and Emirdag-Eanes, Zeitschrift für Kristallographie - New Crystal Structures 222, 159, 2007; COD 8102966). The relaxed volume is 0.5% larger. In the measured cell, the relaxed fractional coordinates put every atom within 0.06 Å of its measured place."], "notes_on_the_results": {"notes": ["Relaxed PbVO₃Cl: space group Pnma, 24 atoms in the primitive cell, 15.90 Å³ per atom, 5.94 g/cm³", "Neighbours: Pb has 3 O (2 at 2.51 and 1 at 2.73 Å) and 4 Cl (1 at 2.81, 2 at 2.94 and 1 at 3.33 Å) [4 more O at 3.23 to 3.39 Å]. V has 5 O (1 at 1.61, 2 at 1.81 and 2 at 1.92 Å) [VO₅ square pyramid]. O1 has 1 V at 1.61 Å and 1 Pb at 2.73 Å (V–O–Pb 142°). O2 has 2 V at 1.81 and 1.92 Å (100° apart) and 1 Pb at 2.51 Å. Cl has 4 Pb (1 at 2.81, 2 at 2.94 and 1 at 3.33 Å). The shortest V–V distance is 2.86 Å and Pb–V 3.60 Å.", "The strongest bonds, judged by their lengths, form layers, and the shortest contact between those is Pb–O at 3.23 Å.", "DFT ends in this structure both from the starting structure and from a learned potential's guess.", "Formation energy: −2.072 eV per atom, from fcc Pb (space group Fm-3m), bcc V (space group Im-3m, ferromagnetic in SCAN, unlike the real metal), O₂ molecules and Cl₂ molecules.", "Magnetism: no moments survive from a start with parallel spins.", "Band gap (SCAN): 2.45 eV, indirect, from the zone-boundary point k = (0, 0.5, 0.5) to the zone-boundary point k = (0.5, 0, 0.5). The least direct gap is 2.56 eV, at Γ. Spin–orbit coupling, which is left out, may narrow this gap. In our tests on 186 insulators with lead, pooled over methods from PBE and r²SCAN to hybrids and G₀W₀, it took 0.3 eV off the gap in the median, and up to 1.4. Here k is in the reciprocal axes of the conventional cell."]}, "run_times": {"this_calculation": ["The learned potential PET-OMat, first guess at the structure, which DFT may not use (24 atoms): 11 s on 4 vCPUs (AMD EPYC).", "VASP, SCAN single point, 2 runs (24 atoms, spin-polarised, light settings): 22 min (12 k-points) and 26 min (18 k-points) on 4 vCPUs (AMD EPYC).", "The learned potential PET-OMat, finite-difference Hessian to precondition DFT's relaxation, 3 runs (24 atoms): 10 to 11 s each on 4 vCPUs (AMD EPYC), summing to 31 s.", "VASP, SCAN relaxation, 3 runs (24 atoms): from 13 min (12 k-points, 5 steps) to 18 min (12 k-points, 7 steps) on 16 vCPUs, summing to 45 min.", "VASP, SCAN single point with band energies (24 atoms, 36 k-points, bands at 127 k-points): 29 min on 16 vCPUs (Intel Xeon).", "Together these used 23 vCPU-hours."]}}